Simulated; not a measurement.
{"formula": "MgZr6Sn", "space_group": "P-6m2", "property": "relaxed structure and formation energy", "method": {"name": "r²SCAN", "program": "dft", "known_error": "On alloys and other crystals with few anions or none in our tests, it missed measured formation enthalpies by 0.05 eV per atom and volumes by 1.5% on average. Its competing phases and elements may have used any of our builds. Put on one zero, their energies agreed within 0.13 meV per atom in nine of ten, but about one magnetic run in fifty ended in another state."}, "notes": ["A learned potential took the relaxation's first steps, and DFT finished it. No distortion of lower symmetry was looked for, except any that an order of spins or orbitals brings, so the crystal may be unstable against one.", "The values with spin–orbit coupling rest on a further run, with no atom moved. All the others leave it out.", "The hull is built from a list of measured and predicted phases of these elements, in the same method. Most of those were relaxed by a learned potential and then loosely by DFT, which in a few left the potential's cell as it was.", "In our tests the cohesive energies of 22 transition metals missed by 0.4 eV per atom on average, and a compound carries its elements' errors in proportion.", "The states at the Fermi level are averaged over about 0.1 eV.", "A label such as Zr1 counts that element's sites, in the structure's order.", "The formation energy is relative to hcp Mg, ω-Zr (lower in r²SCAN than its usual form) and grey Sn.", "Our list of phases has no other structure of this formula, so none was compared.", "r²SCAN puts grey tin, the reference for Sn, about 0.1 eV per atom too far below white tin, the metal (against the real difference in Mehl et al., arXiv:2010.07168). So a metal's formation energy can be about 0.1 eV too high for each Sn atom, as our fit to measured intermetallics also finds, with a wide scatter. That changes its energy above the hull only where elemental Sn is a competing phase."], "values": {"formation_energy_eV_per_atom": -0.194, "energy_above_hull_meV_per_atom": 23, "cohesive_energy_eV_per_atom": 5.08, "band_gap_eV": 0.0, "states_at_fermi_level_per_eV_per_atom": 0.44, "unenhanced_sommerfeld_coefficient_mJ_per_K2_per_mol_of_atoms": 1.03, "density_g_per_cm3": 6.39, "volume_Å3_per_atom": 22.41, "magnetic_order": "none", "formation_energy_with_spin_orbit_eV_per_atom": -0.194, "band_gap_with_spin_orbit_eV": 0.0, "states_at_fermi_level_with_spin_orbit_per_eV_per_atom": 0.44, "dimensions_of_bonding": 3, "is_polar": false, "nearest_neighbours_Å": {"Zr–Zr": 3.1, "Zr–Sn": 3.14, "Mg–Zr": 3.16}, "neighbours": {"Mg": "12 Zr at 3.16 Å [anticuboctahedron]", "Zr1": "8 Zr (2 at 3.10, 4 at 3.18 and 2 at 3.23 Å), 2 Sn at 3.14 Å and 2 Mg at 3.16 Å [anticuboctahedron]", "Zr2": "8 Zr (2 at 3.15 and 6 at 3.18 Å), 2 Mg at 3.16 Å and 2 Sn at 3.16 Å [anticuboctahedron]", "Sn": "12 Zr (6 at 3.14 and 6 at 3.16 Å) [anticuboctahedron]"}, "lowest_mixture_of_other_formulas": [{"formula": "Zr", "share_of_atoms": 0.417}, {"formula": "Zr5Sn3", "space_group": "P6_3/mcm", "share_of_atoms": 0.333, "formation_energy_eV_per_atom": -0.633, "structure_is_from": "the Materials Project"}, {"formula": "MgZr", "space_group": "P4/nmm", "share_of_atoms": 0.25, "formation_energy_eV_per_atom": -0.023, "structure_is_from": "OQMD"}], "energy_above_that_mixture_meV_per_atom": 23}, "structure": {"cell": {"a": 6.329, "c": 5.167}, "sites": [["Mg", "1a", 0, 0, 0], ["Zr", "3j", 0.4965, 0.5035, 0], ["Zr", "3k", 0.8339, 0.1661, 0.5], ["Sn", "1d", "1/3", "2/3", 0.5]], "relaxed_in": "r²SCAN", "before_relaxation": {"source": "a calculated one from the Alexandria database", "space_group": "P-6m2", "cell": {"a": 6.324, "c": 5.187}, "sites": [["Mg", "1a", 0, 0, 0], ["Zr", "3j", 0.4973, 0.5027, 0], ["Zr", "3k", 0.8333, 0.1667, 0.5], ["Sn", "1d", "1/3", "2/3", 0.5]]}}, "notes_on_the_results": {"notes": ["The relaxed crystal is itself among the listed phases, one from Alexandria.", "No lower state came from starting with parallel spins."]}, "run_times": {"relaxation_and_ground_state": ["The learned potential PET-MAD, first guess at the structure, which DFT may not use (8 atoms): 14 s on 4 vCPUs (AMD EPYC).", "r²SCAN single point, 5 runs (8 atoms): from 10 s (252 k-points, light settings) to 27 s (252 k-points, spin-polarised, light settings) on 4 vCPUs, summing to 80 s.", "r²SCAN relaxation (8 atoms, 252 k-points, 5 steps): 19 s on 4 vCPUs (Intel Xeon 6975P-C).", "r²SCAN single point with band energies (8 atoms, 392 k-points, bands at 136 k-points): 6 s on 16 vCPUs (AMD EPYC 9R45).", "r²SCAN single point with density of states (8 atoms, 150 k-points, 1,200-point k-mesh for the density of states): 12 s on 4 vCPUs (AMD EPYC 9R45).", "r²SCAN+SOC single point with density of states (8 atoms, 150 k-points, 1,200-point k-mesh for the density of states): 3 s on one H100 GPU.", "Together these used 9.9 vCPU-minutes and 3 s of an H100."]}}